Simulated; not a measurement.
{"formula": "RhPd3Sb2", "space_group": "C2/m", "property": "electric field gradients and quadrupole couplings", "method": {"name": "r²SCAN", "program": "our DFT code", "known_error": "In our tests on 74 crystals, 83 quadrupole couplings of various elements lay typically 10% from the measured ones, and within 25% four times in five, though small ones can be far off."}, "notes": ["The gradients are for atoms at rest. Vzz is the tensor's principal value of largest size. A coupling is the size of eQVzz/h, for the isotope's tabulated quadrupole moment Q (Stone, IAEA, INDC(NDS)-0833, 2021). A site's number counts its element's sites in the structure's order.", "Spin–orbit coupling is left out, which can move the gradients at and beside Sb. In our tests it moved some heavy elements' by next to nothing, and Bi's in Bi₂Se₃ by over half."], "caution": "Some of these results are doubtful; see the notes after them.", "structure": {"cell": {"a": 13.11, "b": 3.885, "c": 4.161, "beta": 99.57}, "sites": [["Rh", "2a", 0, 0, 0], ["Pd", "2d", 0, 0.5, 0.5], ["Pd", "4i", 0.163, 0, 0.6071], ["Sb", "4i", 0.3572, 0, 0.9099]], "relaxed_in": "r²SCAN", "starting_structure": "a calculated one from the Alexandria database"}, "values": {"sites": {"Rh": {"Vzz_1e21_V_per_m2": -5.76, "asymmetry": 0.31}, "Pd1": {"Vzz_1e21_V_per_m2": -6.3, "asymmetry": 0.42, "isotope": "105Pd", "quadrupole_coupling_size_MHz": 101, "highest_NQR_line_MHz": 29.2}, "Pd2": {"Vzz_1e21_V_per_m2": -4.77, "asymmetry": 0.11, "isotope": "105Pd", "quadrupole_coupling_size_MHz": 76.2, "highest_NQR_line_MHz": 22.8}, "Sb": {"Vzz_1e21_V_per_m2": -10.7, "asymmetry": 0.96, "Vzz_axis": "towards a neighbouring Pd", "isotope": "121Sb", "quadrupole_coupling_size_MHz": 141, "highest_NQR_line_MHz": 37.6}}}, "ground_state": {"method": "r²SCAN", "program": "our DFT code", "energy_above_hull_meV_per_atom": 115, "magnetic_order": "none"}, "notes_on_the_results": {"notes": ["By Löwdin's projections, Sb's p orbital along the axis of Vzz holds 1.13 electrons, and the two across it 1.05 each on average. These counts move charge from anions to cations, so they compare only between sites with like neighbours, and to about 0.03 electron. In our tests an imbalance of under 0.2 electron followed the gradient poorly.", "The gradient at Pd1 and Pd2 is what is left of large parts that cancel. In our repeats of gradients over 0.3 × 10²¹ V/m² that passed our other checks, our DFT code's and VASP's sizes differed by over a quarter at 3 of 36 sites of Pd and 12 of 55 of Pt.", "At Rh, Pd1 and Pd2, a coarser mesh of k-points may change the gradient by up to a quarter, or by 0.04 × 10²¹ V/m² where it is small.", "Where the asymmetry is near 1, Vzz's sign and axis say little."]}, "run_times": {"this_property": ["Our DFT code, r²SCAN single point with electric field gradients, 2 runs (6 atoms): 21 s (1,875 k-points) and 68 s (4,200 k-points) on 16 vCPUs (Intel Xeon).", "Our DFT code, r²SCAN single point (6 atoms, 972 k-points): 94 s on 4 vCPUs (Intel Xeon).", "Together these used 30 vCPU-minutes."]}}